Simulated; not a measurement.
{"formula": "AgW(PO4)2", "space_group": "C2/m", "property": "effective masses", "method": {"name": "r²SCAN+U without spin–orbit coupling or phonons, as the bare bands' conductivity masses, averaged over each edge's carriers at 300 K", "program": "The DFT code and BoltzTraP2 26.3.1"}, "notes": ["A carrier's mass is the harmonic mean over directions.", "The distance to the next band is the least at one k-point, among the states within 0.1 eV of the edge.", "The masses are averaged over magnetic domains.", "Spin–orbit coupling on its heavy atoms can change the masses markedly.", "The moments are held in their order, which a real crystal may have lost at 300 K. Another order, even of nearly the same energy, can halve or double a heavy mass.", "These masses can depend strongly on the U, and with the same U two codes differed by a quarter in one of our tests. Real carriers in such a crystal may hop as small polarons, which are left out.", "The remaining notes are on the crystal's structure and ground state.", "The gap in r²SCAN+U may be too narrow, but a U on Mo or W can also open a gap in a crystal that is really a metal.", "The magnetic orders were compared without spin–orbit coupling, which is strong on W, and can change which is lowest.", "r²SCAN+U can choose the wrong magnetic order, or give one to a crystal that really has none.", "A U can give moments to a compound with one d electron that really has none, as it does the metal SrVO₃, and VO₂, whose ions really pair.", "With a U, an order of the d orbitals can distort a crystal far more than it really does."], "caution": "Some of these results are doubtful; see the notes after them.", "structure": {"cell": {"a": 8.373, "b": 5.285, "c": 7.802, "beta": 96.47}, "sites": [["Ag", "2a", 0, 0, 0], ["W", "2c", 0, 0, 0.5], ["P", "4i", 0.3299, 0, 0.2962], ["O", "4i", 0.2216, 0, 0.4456], ["O", "4i", 0.2439, 0, 0.1199], ["O", "8j", 0.058, 0.2648, 0.6721]], "relaxed_in": "r²SCAN+U (U = 3 eV on W)", "starting_structure": "a calculated one from the Alexandria database"}, "values": {"electron_mass_mₑ": 2.4, "electron_masses_by_direction_mₑ": {"along b": 1.2, "at 2° from a": 3.2, "at 2° from the normal to the ab plane": 17}, "electron_density_of_states_mass_mₑ": 4.0, "effective_density_of_conduction_states_at_300_K_per_cm3": 2e+20, "distance_to_the_next_conduction_band_of_its_spin_eV": 0.09, "hole_mass_mₑ": 5.6, "hole_masses_by_direction_mₑ": {"at 2° from the normal to the ab plane": 2.6, "at 2° from a": 9.8, "along b": 19}, "hole_density_of_states_mass_mₑ": 7.7, "effective_density_of_valence_states_at_300_K_per_cm3": 5.3e+20, "distance_to_the_next_valence_band_of_its_spin_eV": 0.11}, "ground_state": {"method": "r²SCAN+U", "program": "dft", "energy_above_hull_meV_per_atom": 29, "magnetic_order": "antiferromagnetic"}, "notes_on_the_results": {"notes": ["The magnetic cell is twice as large as the crystal's primitive cell. That folds the bands, so the next band can be the same one, brought from another wavevector.", "The remaining notes are on the crystal's structure and ground state.", "The crystal's relaxation began in space group P-3m1 with 12 atoms in the primitive cell, and didn't keep that symmetry."], "on_the_method": {"known_error": "We have no test on magnets or on bands as narrow as its holes', whose masses depend strongly on the functional and the U, and whose real carriers often hop as small polarons."}}, "run_times": {"this_property": ["r²SCAN+U single point with band energies, 6 runs (24 atoms, 120 k-points, spin-polarised): from 22 s (bands at 1 k-point) to 89 s (bands at 283 k-points) on 16 vCPUs (AMD EPYC), summing to 5.8 min.", "BoltzTraP2, band interpolation and Boltzmann transport (24 atoms, 10 bands, 596 irreducible k-points): 10 s on 4 vCPUs (AMD EPYC).", "Together these used 93 vCPU-minutes."]}}